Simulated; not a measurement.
{"formula": "Ba5AlRu2O11", "space_group": "Pnma", "property": "relaxed structure and formation energy", "method": {"name": "r²SCAN", "program": "dft", "known_error": "On oxides and halides in our tests, it missed measured formation enthalpies by 0.07 eV per atom and volumes by 1% on average. Its competing phases and elements may have used any of our builds. Put on one zero, their energies agreed within 0.13 meV per atom in nine of ten, but about one magnetic run in fifty ended in another state."}, "notes": ["A learned potential took the relaxation's first steps, and DFT finished it. No distortion of lower symmetry was looked for, except any that an order of spins or orbitals brings, so the crystal may be unstable against one.", "The hull is built from a list of measured and predicted phases of these elements, in the same method. Most of those were relaxed by a learned potential and then loosely by DFT, which in a few left the potential's cell as it was.", "In our tests the cohesive energies of 22 transition metals missed by 0.4 eV per atom on average, and a compound carries its elements' errors in proportion.", "A label such as Ba1 counts that element's sites, in the structure's order.", "The formation energy is relative to bcc Ba, fcc Al, hcp Ru and O₂ molecules.", "Our list of phases has no other structure of this formula, so none was compared.", "The relaxed crystal is itself among the listed phases, one from the Materials Project.", "Its gap is called direct or indirect in the zone of the magnetic cell, which is twice as large as the crystal's primitive cell and folds its bands.", "The calculation leaves out spin–orbit coupling, which is strong on Ru, and can change or remove the moments, and with them the order and any gap.", "r²SCAN can choose the wrong magnetic order, or give one to a crystal that really has none."], "caution": "Some of these results are doubtful; see the notes after them.", "values": {"formation_energy_eV_per_atom": -2.537, "energy_above_hull_meV_per_atom": 0, "cohesive_energy_eV_per_atom": 5.57, "band_gap_eV": 0.66, "gap_is_direct": true, "least_direct_gap_eV": 0.66, "density_g_per_cm3": 6.01, "volume_Å3_per_atom": 15.89, "magnetic_order": "antiferromagnetic", "kind_of_order_is_decided_in_this_method": true, "net_moment_μB_per_formula_unit": 0.0, "dimensions_of_bonding": 3, "is_polar": false, "nearest_neighbours_Å": {"Al–O": 1.74, "Ru–O": 1.87, "Ba–O": 2.5}, "neighbours": {"Ba1": "11 O at 2.76 to 3.05 Å", "Ba2": "11 O (10 at 2.76 to 3.15 and 1 at 3.65 Å), 1 Al at 3.43 Å and 4 Ru (2 at 3.47, 1 at 3.56 and 1 at 3.60 Å)", "Ba3": "9 O at 2.50 to 3.15 Å", "Ba4": "9 O (8 at 2.57 to 3.14 and 1 at 3.69 Å), 1 Ru at 3.42 Å and 2 Al at 3.59 Å", "Ba5": "9 O at 2.70 to 2.91 Å", "Al": "4 O (1 at 1.74, 1 at 1.75 and 2 at 1.76 Å) [AlO₄ tetrahedron]", "Ru1": "6 O at 1.88 to 2.07 Å [RuO₆ octahedron, uneven bonds, angles 80 to 95°]", "Ru2": "6 O (1 at 1.87, 3 at 2.03 and 2 at 2.04 Å) [RuO₆ octahedron, angles 82 to 95°]", "O1": "1 Ru at 1.92 Å and 5 Ba (4 at 2.77 to 2.91 and 1 at 3.69 Å)", "O2": "1 Al at 1.75 Å and 4 Ba (1 at 2.50, 1 at 2.70 and 2 at 3.14 Å)", "O3": "1 Al at 1.74 Å and 5 Ba (4 at 2.57 to 2.91 and 1 at 3.65 Å)", "O4 and O7": "1 Ru at 1.87 to 1.88 Å and 5 Ba at 2.66 to 3.15 Å", "O5 and O6": "2 Ru at 2.03 to 2.07 Å (82° apart) and 4 Ba at 2.76 to 2.93 Å", "O8": "1 Al at 1.76 Å, 1 Ru at 2.04 Å (Al–O–Ru 167°) and 4 Ba at 2.76 to 3.10 Å"}, "shortest_distances_of_other_pairs_Å": {"Ru–Ru": 2.68, "Ba–Al": 3.29, "Ba–Ru": 3.38, "Al–Ru": 3.78, "Ba–Ba": 3.78}, "lowest_mixture_of_other_formulas": [{"formula": "Ba20Al5Ru7O44", "space_group": "Pm", "share_of_atoms": 0.8, "formation_energy_eV_per_atom": -2.602, "structure_is_by_analogy": true}, {"formula": "Ba2RuO4", "space_group": "I4/mmm", "share_of_atoms": 0.111, "formation_energy_eV_per_atom": -2.298, "structure_is_from": "the Materials Project"}, {"formula": "Ba4Ru3O10", "space_group": "Cmce", "share_of_atoms": 0.089, "formation_energy_eV_per_atom": -2.164, "structure_is_from": "the Materials Project"}], "energy_above_that_mixture_meV_per_atom": -7}, "structure": {"cell": {"a": 18.844, "b": 5.803, "c": 11.041}, "sites": [["Ba", "4c", 0.027, 0.25, 0.1074], ["Ba", "4c", 0.068, 0.25, 0.4697], ["Ba", "4c", 0.2502, 0.25, 0.8718], ["Ba", "4c", 0.327, 0.25, 0.5481], ["Ba", "4c", 0.3616, 0.25, 0.1913], ["Al", "4c", 0.189, 0.25, 0.238], ["Ru", "4c", 0.0676, 0.25, 0.7918], ["Ru", "4c", 0.4349, 0.25, 0.7967], ["O", "4c", 0.1496, 0.25, 0.6892], ["O", "4c", 0.2297, 0.25, 0.0958], ["O", "4c", 0.2498, 0.25, 0.3563], ["O", "4c", 0.406, 0.25, 0.9587], ["O", "4c", 0.4704, 0.25, 0.6232], ["O", "8d", 0.0149, 0.0198, 0.68], ["O", "8d", 0.1001, 0.014, 0.8948], ["O", "8d", 0.1364, 0.0009, 0.2509]], "relaxed_in": "r²SCAN", "before_relaxation": {"source": "a calculated one from the Materials Project", "space_group": "Pnma", "cell": {"a": 18.877, "b": 5.879, "c": 11.223}, "sites": [["Ba", "4c", 0.0271, 0.25, 0.1061], ["Ba", "4c", 0.0672, 0.25, 0.4718], ["Ba", "4c", 0.2501, 0.25, 0.8723], ["Ba", "4c", 0.3273, 0.25, 0.5483], ["Ba", "4c", 0.3614, 0.25, 0.1932], ["Al", "4c", 0.1877, 0.25, 0.2388], ["Ru", "4c", 0.0636, 0.25, 0.7917], ["Ru", "4c", 0.4391, 0.25, 0.7932], ["O", "4c", 0.1491, 0.25, 0.6928], ["O", "4c", 0.229, 0.25, 0.0974], ["O", "4c", 0.2493, 0.25, 0.3562], ["O", "4c", 0.409, 0.25, 0.9559], ["O", "4c", 0.4682, 0.25, 0.6165], ["O", "8d", 0.0158, 0.0144, 0.6778], ["O", "8d", 0.0994, 0.0154, 0.8954], ["O", "8d", 0.1349, 0.0004, 0.2524]]}}, "notes_on_the_results": {"notes": ["Through its 9 to 11 O, each Ba shares faces with 7 to 8 Ba, 0 to 1 Al and 1 to 5 Ru, edges with 1 to 3 Ba and 0 to 2 Al, and corners with 4 to 10 Ba, 0 to 1 Al and 0 to 4 Ru. Through its 4 O, Al shares a face with 1 Ba, edges with 6 Ba, and corners with 2 Ba and 2 Ru. Through its 6 O, Ru1 shares faces with 7 Ba and 1 Ru, and corners with 6 Ba. Through its 6 O, Ru2 shares faces with 7 Ba and 1 Ru, and corners with 4 Ba and 2 Al.", "Without a U, the gap in r²SCAN of a compound with moments on an open d shell can be several times too narrow."]}, "run_times": {"relaxation_and_ground_state": ["The learned potential PET-MAD, first guess at the structure, which DFT may not use (76 atoms): 21 s on 4 vCPUs (AMD EPYC).", "r²SCAN single point, 2 runs (76 atoms, spin-polarised): 2.3 min (8 k-points) and 3.6 min (36 k-points) on 4 vCPUs.", "r²SCAN single point, 5 runs (spin-polarised): from 65 s (152 atoms, 8 k-points, light settings) to 3.5 min (76 atoms, 36 k-points) on 16 vCPUs (AMD EPYC), summing to 11 min.", "r²SCAN single point (76 atoms, 16 k-points, spin-polarised, light settings): 4 s on one H100 GPU.", "r²SCAN relaxation, 3 runs (76 atoms, 16 k-points, spin-polarised): from 7 s to 8 s (both of those: 7 steps) on one H100 GPU, summing to 23 s.", "r²SCAN relaxation (76 atoms, 16 k-points, spin-polarised, 8 steps): 4.1 min on 16 vCPUs (AMD EPYC).", "r²SCAN single point, 20 runs: from 17 s (76 atoms, 16 k-points, light settings) to 2.1 min (152 atoms, 12 k-points, spin-polarised, light settings) on 16 vCPUs, summing to 20 min.", "r²SCAN single point with band energies (152 atoms, 18 k-points, bands at 95 k-points, spin-polarised): 29 s on one H100 GPU.", "r²SCAN single point with band energies (152 atoms, 18 k-points, bands at 84 k-points, spin-polarised): 11 min on 16 vCPUs (AMD EPYC).", "Together these used 13 vCPU-hours and 57 s of an H100."]}}